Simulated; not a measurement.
{"formula": "Cu3Cr4Te8", "space_group": "Imm2", "property": "electric field gradients and quadrupole couplings", "method": {"name": "r²SCAN", "program": "dft", "known_error": "In our tests on 74 crystals, none a known magnet or with a U, 83 quadrupole couplings lay typically 10% from the measured ones, but small ones can be far off, and in four salts with nearly degenerate d orbitals Fe's Mössbauer splittings were mostly 1.6 to 3 times too large."}, "notes": ["The gradients are for atoms at rest. Vzz is the tensor's principal value of largest size. A coupling is the size of eQVzz/h, for the isotope's tabulated quadrupole moment Q (Stone, IAEA, INDC(NDS)-0833, 2021). A site's number counts its element's sites in the structure's order.", "Spin–orbit coupling is left out, which can move the gradients at and beside Te. In our tests it moved some heavy elements' by next to nothing, and Bi's in Bi₂Se₃ by over half.", "The gradients are those of the magnetic state, whose order, uneven filling of the orbitals or slight distortion can give a site a gradient or an asymmetry that the structure's symmetry forbids. Where it makes a site's atoms differ, the largest is given. An NQR line leaves out the hyperfine field of that order, which would split it.", "The remaining notes are on the crystal's structure and ground state.", "r²SCAN can give a metal moments that are too large, or that the real one lacks, and can choose the wrong order."], "caution": "Some of these results are doubtful; see the notes after them.", "structure": {"cell": {"a": 8.043, "b": 8.063, "c": 11.248}, "sites": [["Cu", "2a", 0, 0, 0], ["Cu", "2a", 0, 0, 0.2275], ["Cu", "2b", 0, 0.5, 0.2521], ["Cr", "4c", 0.2562, 0, 0.3801], ["Cr", "4d", 0, 0.241, 0.6296], ["Te", "4c", 0.2367, 0, 0.622], ["Te", "4c", 0.277, 0, 0.1232], ["Te", "4d", 0, 0.2392, 0.3833], ["Te", "4d", 0, 0.2646, 0.8714]], "relaxed_in": "r²SCAN", "starting_structure": "a calculated one from the Materials Project"}, "values": {"sites": {"Cu1": {"Vzz_1e21_V_per_m2": 1.93, "asymmetry": 0.46, "Vzz_axis": "along a", "isotope": "63Cu", "quadrupole_coupling_size_MHz": 10.3, "highest_NQR_line_MHz": 5.31}, "Cu2": {"Vzz_1e21_V_per_m2": 1.86, "asymmetry": 0.3, "Vzz_axis": "along b", "isotope": "63Cu", "quadrupole_coupling_size_MHz": 9.91, "highest_NQR_line_MHz": 5.03}, "Cu3": {"Vzz_1e21_V_per_m2": -0.35, "asymmetry": 0.5, "Vzz_axis": "along a", "isotope": "63Cu", "quadrupole_coupling_size_MHz": 1.85, "highest_NQR_line_MHz": 0.961}, "Cr1": {"Vzz_1e21_V_per_m2": -1.0, "asymmetry": 0.49, "isotope": "53Cr", "quadrupole_coupling_size_MHz": 3.64, "highest_NQR_line_MHz": 1.89}, "Cr2": {"Vzz_1e21_V_per_m2": -0.65, "asymmetry": 0.24, "isotope": "53Cr", "quadrupole_coupling_size_MHz": 2.36, "highest_NQR_line_MHz": 1.19}, "Te1": {"Vzz_1e21_V_per_m2": -2.72, "asymmetry": 0.76}, "Te2": {"Vzz_1e21_V_per_m2": 10.5, "asymmetry": 0.96}, "Te3": {"Vzz_1e21_V_per_m2": 7.43, "asymmetry": 0.32}, "Te4": {"Vzz_1e21_V_per_m2": -1.52, "asymmetry": 0.96}}}, "ground_state": {"method": "r²SCAN", "program": "dft", "energy_above_hull_meV_per_atom": 12, "magnetic_order": "ferromagnetic"}, "notes_on_the_results": {"notes": ["At Cu3, a coarser mesh of k-points changes the gradient by 11%.", "By Löwdin's projections, Cu1's d orbitals hold 9.80 electrons, and dxy + dx²−y² − (dxz + dyz)/2 − dz² is +0.02, with z along the axis of Vzz; Cu2's d orbitals hold 9.79 electrons, and dxy + dx²−y² − (dxz + dyz)/2 − dz² is −0.06, with z along the axis of Vzz; Cu3's d orbitals hold 9.80 electrons, and dxy + dx²−y² − (dxz + dyz)/2 − dz² is 0.00, with z along the axis of Vzz. These counts move charge from anions to cations, so they compare only between sites with like neighbours, and to about 0.03 electron. A positive imbalance makes Vzz more positive, but uneven p orbitals, which aren't counted, often outweigh it.", "At Cr1, Cr2, Te1, Te2, Te3 and Te4, a coarser mesh of k-points may change the gradient by up to a quarter, or by 0.04 × 10²¹ V/m² where it is small.", "Where the asymmetry is near 1, Vzz's sign and axis say little."]}, "run_times": {"this_property": ["r²SCAN single point with electric field gradients, 2 runs (15 atoms, spin-polarised): 54 s (6×6×6 k-mesh) and 1.8 min (8×8×8 k-mesh) on 16 vCPUs (AMD EPYC).", "r²SCAN single point (15 atoms, 6×6×6 k-mesh, spin-polarised): 52 s on 16 vCPUs (AMD EPYC).", "Together these used 57 vCPU-minutes."]}}